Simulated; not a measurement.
{"formula": "AuGa2", "space_group": "Fm-3m", "property": "relaxed structure and ground state", "method": {"name": "OFR2", "program": "VASP 6.6.1", "in_general": "The crystal is relaxed with density functional theory in VASP, a plane-wave PAW code, using OFR2, a meta-GGA functional that takes the density's Laplacian in place of the orbitals' kinetic energy, with spin. DFT starts from a learned potential's guess (PET-MAD or PET-OMat) where that lies near the starting structure, and from the starting structure too where the guess goes far. A few collinear magnetic orders are tried wherever a moment survives, and the relaxation keeps the starting symmetry unless such an order lowers it. All this is at 0 K, for perfectly ordered crystals, without zero-point energy, spin–orbit coupling, a Hubbard U or long-range dispersion forces. VASP gives the energies, forces and stresses, and our own optimiser moves the atoms and the cell, with the stress corrected for the finite cutoff. In our tests 14 of 17 magnets with up to four atoms gave a result, for 4 to 38 core-hours each, and most larger ones hadn't after three hours on 16 CPUs. Its stress missed its energy's slope by enough to move the volumes of elemental H, Mn and Fe by 4 to 5%, and its forces on Zr were noisy by up to 0.08 eV/Å. Two elements that it doesn't take here converged in it to energies that seem too low by over 0.1 eV per atom, and a compound could do the same.", "caveats": ["In our tests this functional took one or more elements, which it isn't run on, to energies that seem too low by over 0.1 eV per atom. A compound could do the same."]}, "values": {"volume_Å3_per_atom": 18.65, "density_g_per_cm3": 9.98, "formation_energy_eV_per_atom": -0.225, "band_gap_eV": 0.0, "magnetic_order": "none"}, "structure": {"cell": {"a": 6.072}, "sites": [["Au", "4a", 0, 0, 0], ["Ga", "8c", 0.25, 0.25, 0.25]], "relaxed_in": "OFR2", "starting_structure": "a measured one from the Crystallography Open Database", "before_relaxation": {"space_group": "Fm-3m", "cell": {"a": 6.063}, "sites": [["Au", "4a", 0, 0, 0], ["Ga", "8c", 0.25, 0.25, 0.25]]}}, "measured": ["Measured at an unlisted temperature: a = 6.063 Å (Wyckoff, Crystal Structures, volume 1, 1963; COD 9009000). The relaxed volume is 0.5% larger."], "notes_on_the_results": {"notes": ["Relaxed AuGa₂: space group Fm-3m, 3 atoms in the primitive cell, 18.65 Å³ per atom, 9.98 g/cm³", "Neighbours: Au has 8 Ga at 2.63 Å [cube]. Ga has 4 Au at 2.63 Å and 6 Ga at 3.04 Å.", "Formation energy: −0.225 eV per atom, from fcc Au (space group Fm-3m) and α-Ga (space group Cmce).", "Magnetism: no moments. No lower state came from starting with parallel spins.", "Band gap (OFR2): none, so it is a metal. The density of states at the Fermi level, averaged over about 0.1 eV, is 0.30 per eV per atom."]}, "run_times": {"this_calculation": ["VASP, OFR2 single point, 3 runs (3 atoms, light settings): from 33 s (5×5×5 k-mesh, spin-polarised) to 65 s (432 k-points, spin-polarised) on 4 vCPUs, summing to 2.3 min.", "The learned potential PET-OMat, finite-difference Hessian to precondition DFT's relaxation, 2 runs (3 atoms): 12 to 15 s each on 4 vCPUs.", "VASP, OFR2 relaxation (3 atoms, 7×7×7 k-mesh, 3 steps): 94 s on 4 vCPUs (Intel Xeon).", "VASP, OFR2 relaxation (3 atoms, 2,000 k-points, 3 steps): 93 s on 16 vCPUs (AMD EPYC).", "VASP, OFR2 single point with band energies (3 atoms, 9×9×9 k-mesh, bands at 72 k-points): 84 s on 4 vCPUs (AMD EPYC).", "Together these used 48 vCPU-minutes."]}}